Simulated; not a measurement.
{"formula": "Hf5MnZn4", "space_group": "P4/mmm", "property": "orbital make-up of the electronic states", "method": {"name": "r²SCAN, with Löwdin's projections of the states", "program": "our DFT code", "known_error": "In our tests on 61 crystals, our DFT code and VASP agreed within 0.05 eV on a centre and 1 point on a share nine times in ten, but another choice of orbitals often changes a share by 10 to 60% of itself, and typically moves a centre by 0.1 eV, or by 0.3 for an early metal's d and 0.7 for a metal's p."}, "notes": ["Our DFT code projects the states on free atoms' orbitals, made orthogonal by Löwdin's method, and our own script averages over energy, so counts and shares are approximate.", "A shell's centre is the mean energy of the middle 80% of its filled states, over all its element's atoms, and its marks are the means around their 10% and 90% points. Its count includes its share of the bonds, so a formally empty shell has one too.", "In our tests against measurement (in arXiv:1505.05245 and arXiv:2007.11150), r²SCAN put the d states of Zn and Cd 1.6 to 3.2 eV too high.", "Energies are from the Fermi level, and states are counted down to −12 eV, or −17 for Hf 5d and Zn 3d. A shell may have gaps between its marks, so its centre is a mean and needn't be a level. Weight in a distant band can pull a mark far out, and the centre too.", "Densities of states are of both spins, and are converged to about 5%, except beside narrow peaks and in dips. Those at the Fermi level are averaged over about 0.1 eV, so beside a steep edge they take in its tail.", "The rest of the states lies in shells that aren't named, such as most elements' outer s, or in no orbital, as between the atoms. Most metals' empty p shells aren't projected on, so their neighbours' counts and shares take in part of that weight.", "These states are calculated without spin–orbit coupling, which would split Hf 5d."], "values": {"filled_shells": {"Hf 5d": {"electrons_per_atom": 3.5, "centre_eV": -2.01, "lower_mark_eV": -5.2, "upper_mark_eV": -0.4}, "Mn 3d": {"electrons_per_atom": 6.0, "centre_eV": -1.37, "lower_mark_eV": -2.6, "upper_mark_eV": -0.6}, "Zn 3d": {"electrons_per_atom": 9.9, "centre_eV": -7.39, "lower_mark_eV": -7.6, "upper_mark_eV": -7.2}}, "states_at_the_fermi_level_per_eV_per_atom": 0.32, "mean_states_per_eV_per_atom_in_ranges_from_the_fermi_level": {"−1.5 to 0 eV": 0.92, "−0.3 to 0 eV": 0.41, "0 to 0.3 eV": 0.35, "0 to 1.5 eV": 0.58}, "shares_at_the_fermi_level_percent": {"Hf 5d": 73, "Mn 3d": 9, "Zn 3d": 1, "the rest": 17}, "states_at_the_fermi_level_per_eV_per_atom_of_its_element": {"Hf 5d": 0.46, "Mn 3d": 0.28, "Zn 3d": 0.009}}, "structure": {"cell": {"a": 3.244, "c": 16.403}, "sites": [["Hf", "1a", 0, 0, 0], ["Hf", "2g", 0, 0, 0.2037], ["Hf", "2g", 0, 0, 0.4089], ["Mn", "1d", 0.5, 0.5, 0.5], ["Zn", "2h", 0.5, 0.5, 0.1014], ["Zn", "2h", 0.5, 0.5, 0.3052]], "relaxed_in": "r²SCAN", "starting_structure": "a calculated one from the Open Quantum Materials Database"}, "ground_state": {"method": "r²SCAN", "program": "our DFT code", "energy_above_hull_meV_per_atom": 19, "magnetic_order": "none"}, "notes_on_the_results": {"notes": ["Within 1.5 eV of the Fermi level the density of states, per eV and atom and averaged over about 0.1 eV, is highest (1.30) at −1.20 eV. It stays above half of that from −1.53 to −0.28 eV, which reaches beyond those 1.5 eV. Within 1.5 eV of the Fermi level it is lowest (0.22) at +0.40 eV."]}, "run_times": {"this_property": ["Our DFT code, r²SCAN single point with density of states (10 atoms, 363 k-points, 1,600-point k-mesh for the density of states): 28 s on 16 vCPUs (AMD EPYC)."]}}